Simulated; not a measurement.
{"formula": "K3LiP2O7", "space_group": "C222_1", "property": "lattice thermal conductivity", "of": {"temperature_K": 600}, "method": {"name": "the phonons' Boltzmann equation by relaxation times, with three-phonon and isotope scattering, and wave-like tunnelling between branches, on forces from r²SCAN", "program": "The DFT code and phono3py 4.13, with our own scripts for the force constants", "known_error": "In our tests near 300 K, some in PBEsol, crystals that were too anharmonic for this method or had imaginary modes came out at 0.3 to 4 times the measured value."}, "notes": ["The crystal is taken as perfectly ordered, and any mixing of its elements on one kind of site, as in a solid solution, would usually lower the conductivity, and greatly if their masses differ widely.", "An element's sites are numbered in the order in which the structure lists them.", "Wavevectors q are in the reciprocal axes of the conventional cell. After ≡ comes the shortest equivalent one.", "The remaining notes are on the crystal's structure and ground state.", "The gap in r²SCAN is typically 20 to 30% too narrow, by our tests."], "caution": "Some of these results are doubtful; see the notes after them.", "structure": {"cell": {"a": 6.051, "b": 9.304, "c": 13.319}, "sites": [["K", "4a", 0.1345, 0, 0], ["K", "8c", 0.1201, 0.3437, 0.1234], ["Li", "4b", 0, 0.9892, 0.25], ["P", "8c", 0.134, 0.3078, 0.8447], ["O", "4b", 0, 0.6223, 0.25], ["O", "8c", 0.0192, 0.3235, 0.5659], ["O", "8c", 0.1577, 0.1001, 0.3523], ["O", "8c", 0.1865, 0.1521, 0.8187]], "relaxed_in": "r²SCAN", "starting_structure": "a calculated one from the Materials Project"}, "values": {"conductivity_W_per_m_K": null}, "ground_state": {"method": "r²SCAN", "program": "dft", "energy_above_hull_meV_per_atom": 0, "magnetic_order": "none"}, "notes_on_the_results": {"notes": ["The conductivity isn't settled, since the fitted force constants give imaginary phonons, among them one of 20i cm⁻¹ at q = (0, 2/3, 0) (in the Brillouin zone of C222_1), with 66% of its kinetic energy on O (32% on O2 and 24% on O1) and 30% on K (16% on K2 and 14% on K1), so the crystal may be unstable at 0 K in this method, though the error from the fit or the k-points can be as large in a soft mode.", "With the imaginary modes simply left out, phono3py gives 0.80 W/(m K) at 600 K, as a mean over directions, with principal values from 0.69 to 0.90. That is by relaxation times and tunnelling, and without four-phonon scattering. It may be far off, and counts as no value. In our test in DFT, five real crystals with modes of up to 110i cm⁻¹ came out at 0.3 to 1.9 times their measured conductivities.", "Its harmonic spectrum, by frozen waves, leaves it unsettled whether any mode is imaginary. The lowest came out at 3i cm⁻¹ at the zone-boundary point q = (1, 0, 0) ≡ (0, 1, 0)."]}, "run_times": {"this_property": ["Drawing of randomly displaced supercells: 3 s on 4 vCPUs (AMD EPYC).", "r²SCAN single point, 68 runs: from 7 s (104 atoms, 2 k-points) to 39 s (130 atoms, 2×2×2 k-mesh) on 16 vCPUs (AMD EPYC), summing to 15 min.", "r²SCAN single point, 6 runs (78 atoms, 2 k-points): 14 to 17 s each on 4 vCPUs (AMD EPYC), summing to 90 s.", "r²SCAN DFPT permittivity and Born charges with their ground state (26 atoms, 24 k-points, further k-points of its own for the field's response): 16 s on 16 vCPUs (AMD EPYC).", "phono3py, harmonic phonons, after a fit of force constants to given forces (26 atoms, 210 q-points): 4.7 min on 16 vCPUs (Intel Xeon).", "phono3py, phonon Boltzmann transport by relaxation times with three-phonon scattering, after a fit of force constants to given forces (26 atoms, 210 q-points): 9.1 min on 16 vCPUs (Intel Xeon).", "Together these used 8.0 vCPU-hours."]}}